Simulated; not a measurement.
{"formula": "ScAl3C3", "space_group": "P6_3/mmc", "property": "elastic stiffness", "method": {"name": "r²SCAN, from the stresses under strains of about 1% with the atoms relaxed, at 0 K", "program": "dft", "known_error": "In our tests of r²SCAN on semiconductors and insulators without moments, the bulk modulus was typically 6% from the measured one (167 crystals), and the shear modulus 4%, mostly too high (57)."}, "notes": ["The constants are the independent ones, in Voigt's notation, with x along a and y in the plane of a and b.", "The first three moduli are a polycrystal's, as Hill's means of Reuss's and Voigt's bounds, and they give the sound speeds and the Debye temperature. The hydrostatic bulk modulus is a single crystal's, in the limit of zero pressure. The minimum conductivity is Cahill's estimate of what vibrations alone would carry in the same solid fully disordered, at high temperature, and isn't the crystal's.", "An elastically stable crystal can still have unstable vibrations.", "The remaining notes are on the crystal's structure and ground state.", "In an intermetallic compound, boride, carbide or silicide of a transition metal, the gap in r²SCAN can be too wide as well as too narrow."], "structure": {"cell": {"a": 3.346, "c": 16.722}, "sites": [["Sc", "2a", 0, 0, 0], ["Al", "2c", "1/3", "2/3", 0.25], ["Al", "4f", "1/3", "2/3", 0.6295], ["C", "2d", "1/3", "2/3", 0.75], ["C", "4f", "1/3", "2/3", 0.0869]], "relaxed_in": "r²SCAN", "starting_structure": "a measured one from the Crystallography Open Database"}, "values": {"bulk_modulus_GPa": 177, "shear_modulus_GPa": 151, "young_modulus_GPa": 352, "poisson_ratio": 0.17, "elastically_stable": true, "elastic_constants_GPa": {"C11": 395, "C12": 105, "C13": 69.1, "C33": 332, "C44": 159}, "density_g_per_cm3": 3.32, "hydrostatic_bulk_modulus_GPa": 176, "bulk_modulus_bounds_GPa": [176, 179], "shear_modulus_bounds_GPa": [150, 151], "universal_anisotropy_index": 0.04, "bulk_over_shear_modulus": 1.18, "young_moduli_along_x_y_z_GPa": [358, 358, 313], "linear_compressibilities_along_x_y_z_per_TPa": [1.68, 1.68, 2.32], "longitudinal_sound_speed_km_per_s": 10.7, "transverse_sound_speed_km_per_s": 6.74, "mean_sound_speed_km_per_s": 7.41, "debye_temperature_K": 976, "minimum_lattice_thermal_conductivity_W_per_m_K": 2.6}, "ground_state": {"method": "r²SCAN", "program": "dft", "energy_above_hull_meV_per_atom": 0, "magnetic_order": "none"}, "run_times": {"this_property": ["r²SCAN relaxation in a fixed cell for the elastic constants, 4 runs (14 atoms, 1,156 k-points): from 17 s (3 steps) to 57 s (5 steps) on 16 vCPUs, summing to 2.3 min."]}}